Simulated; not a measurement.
{"formula": "K2Ga2O(BO3)2", "space_group": "P321", "property": "effective masses", "method": {"name": "r²SCAN without spin–orbit coupling or phonons, as the bare bands' conductivity masses, averaged over each edge's carriers at 300 K", "program": "The DFT code and BoltzTraP2 26.3.1", "known_error": "We have no test on bands as narrow as its holes', whose masses depend strongly on the functional, and whose real carriers often hop as small polarons, while in our tests the electrons' masses of 12 semiconductors were 8% off HSE06's."}, "notes": ["A carrier's mass is the harmonic mean over directions.", "The distance to the next band is the least at one k-point, among the states within 0.1 eV of the edge.", "The remaining notes are on the crystal's structure and ground state.", "The gap in r²SCAN is typically 20 to 30% too narrow, by our tests."], "structure": {"cell": {"a": 8.569, "c": 8.721}, "sites": [["K", "3e", 0.3518, 0, 0], ["K", "3f", 0.3208, 0, 0.5], ["Ga", "2c", 0, 0, 0.2054], ["Ga", "2d", "1/3", "2/3", 0.2723], ["Ga", "2d", "1/3", "2/3", 0.6849], ["B", "6g", -0.0002, 0.6647, 0.7571], ["O", "1a", 0, 0, 0], ["O", "2d", "1/3", "2/3", 0.4785], ["O", "6g", 0.0741, 0.8446, 0.7229], ["O", "6g", 0.1022, 0.5824, 0.7531], ["O", "6g", 0.1792, 0.7425, 0.2029]], "relaxed_in": "r²SCAN", "starting_structure": "a measured one from the Crystallography Open Database"}, "values": {"electron_mass_mₑ": 0.52, "electron_masses_by_direction_mₑ": {"in the ab plane": 0.54, "along c": 0.49}, "electron_density_of_states_mass_mₑ": 0.52, "effective_density_of_conduction_states_at_300_K_per_cm3": 9.4e+18, "conduction_bottom_at": "Γ", "distance_to_the_next_conduction_band_eV": 2.0, "hole_mass_mₑ": 5.7, "hole_masses_by_direction_mₑ": {"in the ab plane": 4.4, "along c": 13}, "hole_density_of_states_mass_mₑ": 7.9, "effective_density_of_valence_states_at_300_K_per_cm3": 5.6e+20, "valence_top_at": "Γ", "distance_to_the_next_valence_band_eV": 0.0}, "ground_state": {"method": "r²SCAN", "program": "dft", "energy_above_hull_meV_per_atom": 0, "magnetic_order": "none"}, "run_times": {"this_property": ["r²SCAN single point with band energies, 5 runs (39 atoms, 18 k-points): from 16 s (bands at 19 k-points) to 2.5 min (bands at 320 k-points) on 16 vCPUs (AMD EPYC), summing to 6.0 min.", "r²SCAN single point with band energies (39 atoms, 18 k-points, bands at 1 k-point): 21 s on 4 vCPUs (AMD EPYC).", "BoltzTraP2, band interpolation and Boltzmann transport (39 atoms, 11 bands, 158 irreducible k-points): 6 s on 4 vCPUs (AMD EPYC).", "Together these used 97 vCPU-minutes."]}}